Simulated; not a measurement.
{"formula": "CsSrI3", "space_group": "Cmcm", "property": "spin–orbit splittings at the band edges", "method": {"name": "r²SCAN with spin–orbit coupling", "program": "dft", "known_error": "In our tests on 11 semiconductors with no atom heavier than tellurium, r²SCAN's split-off energies were typically 5% under the measured ones (in Carrier and Wei, arXiv:cond-mat/0403409), while its gaps are usually too narrow, and its spin splittings have had only one test against measurement (Sakano et al., arXiv:1205.3005)."}, "notes": ["The bands, and so the gap, were made self-consistent with spin–orbit coupling, with no atom moved.", "The crystal has an inversion, which with time reversal keeps every level twofold, so no band's spins are split.", "Coordinates of k are in the reciprocal axes of the conventional cell.", "The remaining notes are on the crystal's structure and ground state.", "The gap of a halide in r²SCAN+rVV10 is typically 25 to 35% too narrow, by our tests.", "With spin–orbit coupling a gap in r²SCAN+rVV10 is usually too narrow, so it needn't be nearer the real one than the gap without."], "caution": "Some of these results are doubtful; see the notes after them.", "structure": {"cell": {"a": 4.803, "b": 15.603, "c": 12.407}, "sites": [["Cs", "4c", 0, 0.2512, 0.25], ["Sr", "4a", 0, 0, 0], ["I", "4c", 0, 0.9424, 0.25], ["I", "8f", 0, 0.3608, 0.5462]], "relaxed_in": "r²SCAN+rVV10", "starting_structure": "a calculated one from the Materials Project"}, "values": {"r²SCAN_gap_without_the_coupling_eV": 4.24, "r²SCAN_gap_with_the_coupling_eV": 3.93, "valence_top_at": "Γ", "conduction_bottom_at": "zone-boundary point k = (0, 1, 0)", "valence_spin_splitting_meV": 0, "valence_spin_splitting_coefficient_α_eV_Å": 0, "conduction_spin_splitting_meV": 0, "conduction_spin_splitting_coefficient_α_eV_Å": 0}, "ground_state": {"method": "r²SCAN+rVV10", "program": "dft", "energy_above_hull_meV_per_atom": 0, "magnetic_order": "none"}, "notes_on_the_results": {"notes": ["Without the coupling, the valence edge at Γ has three levels within 1.9 meV. With it, the second pair of levels there lies 29 meV lower than the first, and the third 288 meV lower. The closest fit to one threefold level has a split-off energy of 274 meV. That doesn't count as a value, since without the coupling another level lies only 288 meV beyond them, and may be among those pairs.", "Without the coupling, the conduction edge isn't a threefold level that lies clear of the other bands, so it gets no split-off energy.", "The remaining notes are on the crystal's structure and ground state.", "Learned potentials relaxed some other structures of this formula and put them higher, and DFT didn't calculate them, so one may still be lower."]}, "run_times": {"this_property": ["r²SCAN single point, 2 runs (10 atoms): 9 s (24 k-points) and 30 s (96 k-points) on 4 vCPUs (Intel Xeon).", "r²SCAN single point with band energies, 2 runs (10 atoms, 24 k-points): 13 s (bands at 16 k-points) and 24 s (bands at 44 k-points) on 4 vCPUs (AMD EPYC).", "r²SCAN+SOC single point with band energies (10 atoms, 24 k-points, with a search for the band edges over many further k-points): 17 s on 16 vCPUs (AMD EPYC).", "Together these used 9.6 vCPU-minutes."]}}